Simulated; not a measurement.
{"property": "hyperfine couplings of a paramagnetic defect, as ESR and ENDOR would see them", "host": "bixbyite Y₂O₃", "formula": "Y2O3", "defect": "F on a site of O next to Si on a site of Y", "symbol": "F_O–Si_Y", "charge": -1, "spin_S": "1/2", "lies_on": "site 2 of Y's 2 kinds (6 O at a mean 2.28 Å in the crystal)", "method": "Every coupling is calculated by DFT, and not measured, in the plane-wave PAW program VASP 6.6.1 (a patched build), with the tensors as in Szász, Hornos, Marsman and Gali (Phys. Rev. B 88, 075202). Each is under its method's name: the screened hybrid HSE06; DD-PBE0, an unscreened hybrid with a share of 1/ε∞ = 0.267 of exact exchange (with ε∞ from r²SCAN in our DFT code); the meta-GGA r²SCAN; or the GGA PBEsol. With less exact exchange a trapped carrier tends to spread further. The cell has 160 sites, on r²SCAN's lattice from our DFT code, with the Γ point alone, a cutoff of 400 eV and the PAW files F, O, Si_GW and Y_sv. The starting structure and the spin came from an earlier search over sites, shapes and spins, in r²SCAN and HSE06 in our DFT code. HSE06 relaxed it at that spin, aiming at forces under 0.05 eV/Å. Each method was then made self-consistent at that one structure and spin, from HSE06's orbitals. The contact term includes VASP's perturbative term for the core's polarisation at F and O, which VASP finds with a GGA's potential in every method. It leaves out the frozen core's polarisation at Si and Y. The calculation is scalar-relativistic, with no spin–orbit coupling, and so has no g shift and no orbital term. It has no vibrations either. Nuclear spins, moments and abundances are from EasySpin's table, after Stone (IAEA INDC(NDS)-0658 and 0650).", "lab_check": "For nuclei other than transition-metal guests' own, the method passed its check against 73 measured couplings of 45 centres: HSE06's median error in a coupling's size was 7%, with 65 within 30%. DD-PBE0's was 7%, r²SCAN's 10% and PBEsol's 19%. HSE06's median error in 16 measured quadrupole couplings' sizes was 8%, and 58 of 71 centres had the point group of their source's model. Signs weren't checked, and many of the measured values were read from abstracts or from others' tables. Another 8 measured centres have no finished calculation.", "known_error": "In tests in HSE06 on a few centres, the largest coupling of the atom with the most spin changed by up to 7% in a cell twice as large (5 centres, in SiC, AlN, Si₃N₄ and HfO₂), by up to 3% with a higher cutoff and finer grids (9 centres), and by under 1% when relaxed further (10). In the first two of those tests, weaker couplings changed by up to 11% and 6%. All of those were at the Γ point. For five more centres in smaller cells of InGaZnO₄, In₂O₃ and ZnO, three of them at a mean-value point, the higher cutoff and finer grids changed none by over 4%. In narrower gaps the spin reaches further, and the errors are larger: for Se⁺ in Si, in PBEsol, 512 sites on a mesh changed the nearest Si's coupling by about 20%, and a weaker one by over a factor of two. Each PAW file was tested on a few small radicals or free ions, against all-electron X2C in PySCF in the same functional, with the coupling's operator by our own code. Each isotope below has VASP's error in a for the worst test with s-like spin, and for the worst with pure p or d spin, whose a comes from polarisation alone, where there was such a test. Those errors are percentages of the all-electron HSE06 value, and a positive one lies on the side away from zero. With p or d spin, much of r²SCAN's and PBEsol's difference from HSE06 in a is this error in the core's treatment, so b and the atoms' spins compare the functionals more fairly. The field gradients weren't tested in that way. Quadrupole couplings of B, Zn, Ga, Ge and In may be somewhat off. Searching 61 defects again, with three times the random moves, found a lower state at 7 of their 183 stable charges (4%).", "definitions": "Couplings are for H = S·A·I, with the state's whole spin S, and include the sign of the isotope's magnetic moment. The isotropic part a is the contact term. The axial part b is half of the dipolar principal value of largest size, so an axial tensor has a + 2b along its axis and a − b across it. At g = 2, 28.0 MHz splits a line by 1 mT. Vzz is the electric field gradient's principal value of largest size, and η is |Vxx − Vyy|/|Vzz|. In the methods other than HSE06, b and Vzz are from the principal values whose axes lie nearest to HSE06's. An atom's spin is the net spin, in electrons, of all the space that is nearer to it than to any other atom, so a vacancy's is shared among its neighbours. The parts by angular momentum are those within its PAW sphere, which misses much of a diffuse orbital and can take in some of a neighbour's. Places are in Å from the defect's middle. They and the axes are in the Cartesian frame of the primitive cell below. A small v is a vacancy.", "structure_in_HSE06": {"in_words": "One F lies 0.82 Å from a 4-fold site of O, with 3 Y at 2.19 to 2.37 Å and 3 O at 2.74 to 2.83 Å. One Si lies between the sites, with 2 O at 1.71 to 1.72 Å. A 6-fold site of Y is empty, 3.06 Å from the F and 1.08 Å from the Si. Those two atoms are 3.07 Å apart.", "atoms_as_element_x_y_z_spin": ["F -1.14 0.96 1.34 0.01", "Si 1.01 -0.24 -0.48 0.54", "O 1.75 0.15 -1.97 0.05", "O 1.73 -1.68 0.12 0.06", "Y -2.29 -0.86 1.77 0.00", "Y 0.59 2.28 1.76 0.02", "Y -2.19 1.91 -0.56 0.00", "O -0.88 -2.27 -2.74 0.01", "O -1.32 -2.42 0.58 0.03", "O -1.31 0.99 -2.31 0.03", "O -3.58 0.30 0.28 0.00", "O -0.76 3.48 0.27 0.00", "O -1.11 3.11 3.18 0.00", "O -3.30 0.74 3.20 0.00", "Y 3.11 -0.62 1.76 0.07", "Y 3.13 1.93 -1.15 0.06", "O 1.64 0.69 2.90 0.02"]}, "spin_on_all_atoms_by_element": {"HSE06": {"F": 0.01, "O": 0.28, "Si": 0.54, "Y": 0.17}, "DD-PBE0": {"F": 0.01, "O": 0.28, "Si": 0.54, "Y": 0.17}, "r²SCAN": {"F": 0.01, "O": 0.29, "Si": 0.53, "Y": 0.17}, "PBEsol": {"F": 0.01, "O": 0.29, "Si": 0.49, "Y": 0.2}}, "isotopes": {"²⁹Si": {"I": "1/2", "γ/2π_MHz/T": -8.465, "natural_abundance_percent": 4.6832, "tests_on_radicals": {"with s-like spin": {"all_electron_a_in_HSE06_MHz": -416, "VASP's_error_percent": {"HSE06": 1, "r²SCAN": -5, "PBEsol": 2}}, "with pure p spin": {"all_electron_a_in_HSE06_MHz": -145, "VASP's_error_percent": {"HSE06": 3, "r²SCAN": -15, "PBEsol": 8}}, "VASP's_error_in_b_in_HSE06_percent": -1}}, "¹⁹F": {"I": "1/2", "γ/2π_MHz/T": 40.078, "natural_abundance_percent": 100.0, "tests_on_radicals": {"with s-like spin": {"all_electron_a_in_HSE06_MHz": 999, "VASP's_error_percent": {"HSE06": -1, "r²SCAN": 7, "PBEsol": 0}}, "with pure p spin": {"all_electron_a_in_HSE06_MHz": 153, "VASP's_error_percent": {"HSE06": 32, "r²SCAN": 205, "PBEsol": 59}}, "VASP's_error_in_b_in_HSE06_percent": 1}}, "¹⁷O": {"I": "5/2", "γ/2π_MHz/T": -5.774, "Q_barn": -0.0256, "natural_abundance_percent": 0.038, "tests_on_radicals": {"with s-like spin": {"all_electron_a_in_HSE06_MHz": -275, "VASP's_error_percent": {"HSE06": 3, "r²SCAN": 15, "PBEsol": 6}}, "with pure p spin": {"all_electron_a_in_HSE06_MHz": -58.8, "VASP's_error_percent": {"HSE06": 5, "r²SCAN": 69, "PBEsol": 19}}, "VASP's_error_in_b_in_HSE06_percent": 2}}, "⁸⁹Y": {"I": "1/2", "γ/2π_MHz/T": -2.095, "natural_abundance_percent": 100.0, "tests_on_radicals": {"with pure d spin": "none", "with s-like spin": {"all_electron_a_in_HSE06_MHz": -782, "VASP's_error_percent": {"HSE06": 3, "r²SCAN": 4, "PBEsol": 3}}, "VASP's_error_in_b_in_HSE06_percent": 8}}}, "about_the_shells": "No symmetry was imposed on the runs. The approximate point group has those of the crystal's operations that keep the nearby atoms within 0.07 Å (0.2 Å in a flexible network, if its bonds match), and the main spins and their couplings within 15%, in HSE06 or on a mesh if one was run. Spins and tensors are averaged over it, since the supercell and its k-point often have less symmetry than the defect. Where they split like nuclei by more than that, the group found is too low. A shell is the nuclei of one element that lie about as far from the defect's middle and whose principal values match within about 5% of the largest, by symmetry or by chance. Its values are their mean, and its place, neighbours and axis are those of one of them. Only the defect's own atoms, those with the most spin and the most strongly coupled are given, and none that lies nearly as close to the defect's image in the next cell. The values are for one frozen structure, whose spin can be gathered on fewer atoms than ESR finds. A real centre that hops or tunnels between like distortions shows their average, and one on another of the host's sites may differ.", "approximate_point_group": "C1", "shells": [{"nucleus": "²⁹Si", "count": 1, "role": "the defect's own and the one with the most spin in HSE06", "place_Å": "1.01 -0.24 -0.48", "neighbours": "2 O at 1.71 to 1.72 Å", "spin_on_each_atom": {"HSE06": 0.539, "DD-PBE0": 0.541, "r²SCAN": 0.533, "PBEsol": 0.494}, "spin_in_its_sphere_in_HSE06": {"s": 0.031, "p": 0.174, "d": 0.006}, "isotropic_a_MHz": {"HSE06": -251, "DD-PBE0": -253, "r²SCAN": -304, "PBEsol": -237}, "axial_b_MHz": {"HSE06": -65.8, "DD-PBE0": -66.2, "r²SCAN": -66.0, "PBEsol": -58.7}, "principal_values_in_HSE06_MHz": [-383, -191, -179], "axis_of_b_in_HSE06": "0.87 0.37 0.32"}, {"nucleus": "¹⁹F", "count": 1, "role": "the defect's own", "place_Å": "-1.14 0.96 1.34", "from_the_nearest_atom_with_the_most_spin_Å": 3.07, "neighbours": "3 Y at 2.19 to 2.37 Å", "spin_on_each_atom": {"HSE06": 0.008, "DD-PBE0": 0.008, "r²SCAN": 0.006, "PBEsol": 0.012}, "isotropic_a_MHz": {"HSE06": 18.2, "DD-PBE0": 17.4, "r²SCAN": 12.3, "PBEsol": 33.9}, "core's_part_of_a_in_HSE06_MHz": -0.09, "axial_b_MHz": {"HSE06": 4.49, "DD-PBE0": 4.57, "r²SCAN": 5.17, "PBEsol": 4.37}, "principal_values_in_HSE06_MHz": [27.2, 15.8, 11.6], "axis_of_b_in_HSE06": "-0.04 0.70 0.72"}, {"nucleus": "¹⁷O", "count": 1, "place_Å": "1.73 -1.68 0.12", "from_the_nearest_atom_with_the_most_spin_Å": 1.72, "neighbours": "1 Si at 1.72 Å and 3 Y at 2.31 to 2.49 Å", "spin_on_each_atom": {"HSE06": 0.059, "DD-PBE0": 0.059, "r²SCAN": 0.061, "PBEsol": 0.058}, "spin_in_its_sphere_in_HSE06": {"s": 0.002, "p": 0.034}, "isotropic_a_MHz": {"HSE06": -11.3, "DD-PBE0": -11.6, "r²SCAN": -18.6, "PBEsol": -6.48}, "core's_part_of_a_in_HSE06_MHz": 6.18, "axial_b_MHz": {"HSE06": -7.65, "DD-PBE0": -7.72, "r²SCAN": -7.38, "PBEsol": -7.2}, "principal_values_in_HSE06_MHz": [-26.6, -5.05, -2.32], "axis_of_b_in_HSE06": "0.85 0.41 0.34", "quadrupole_coupling_eQVzz/h_MHz": {"HSE06": -2.38, "DD-PBE0": -2.39, "r²SCAN": -2.28, "PBEsol": -2.15}, "η_in_HSE06": 0.2}, {"nucleus": "¹⁷O", "count": 1, "place_Å": "1.75 0.15 -1.97", "from_the_nearest_atom_with_the_most_spin_Å": 1.71, "neighbours": "1 Si at 1.71 Å and 3 Y at 2.30 to 2.47 Å", "spin_on_each_atom": {"HSE06": 0.051, "DD-PBE0": 0.052, "r²SCAN": 0.052, "PBEsol": 0.05}, "spin_in_its_sphere_in_HSE06": {"s": 0.001, "p": 0.028}, "isotropic_a_MHz": {"HSE06": -7.17, "DD-PBE0": -7.39, "r²SCAN": -13.7, "PBEsol": -3.69}, "core's_part_of_a_in_HSE06_MHz": 5.13, "axial_b_MHz": {"HSE06": -6.88, "DD-PBE0": -6.96, "r²SCAN": -6.56, "PBEsol": -6.18}, "principal_values_in_HSE06_MHz": [-20.9, -1.45, 0.87], "axis_of_b_in_HSE06": "0.82 0.41 0.39", "quadrupole_coupling_eQVzz/h_MHz": {"HSE06": -2.08, "DD-PBE0": -2.09, "r²SCAN": -1.97, "PBEsol": -1.83}, "η_in_HSE06": 0.24}, {"nucleus": "¹⁷O", "count": 1, "place_Å": "-1.31 0.99 -2.31", "from_the_nearest_atom_with_the_most_spin_Å": 3.2, "neighbours": "3 Y at 2.16 to 2.23 Å", "spin_on_each_atom": {"HSE06": 0.03, "DD-PBE0": 0.03, "r²SCAN": 0.03, "PBEsol": 0.03}, "spin_in_its_sphere_in_HSE06": {"s": 0.002, "p": 0.012}, "isotropic_a_MHz": {"HSE06": -12.6, "DD-PBE0": -12.7, "r²SCAN": -14.2, "PBEsol": -11.8}, "core's_part_of_a_in_HSE06_MHz": 1.96, "axial_b_MHz": {"HSE06": -2.75, "DD-PBE0": -2.77, "r²SCAN": -3.01, "PBEsol": -2.58}, "principal_values_in_HSE06_MHz": [-18.1, -9.92, -9.71], "axis_of_b_in_HSE06": "0.49 -0.61 0.62", "quadrupole_coupling_eQVzz/h_MHz": {"HSE06": -0.94, "DD-PBE0": -0.95, "r²SCAN": -0.95, "PBEsol": -0.84}, "η_in_HSE06": 0.39}, {"nucleus": "¹⁷O", "count": 1, "place_Å": "-1.32 -2.42 0.58", "from_the_nearest_atom_with_the_most_spin_Å": 3.37, "neighbours": "3 Y at 2.17 to 2.20 Å", "spin_on_each_atom": {"HSE06": 0.028, "DD-PBE0": 0.028, "r²SCAN": 0.029, "PBEsol": 0.028}, "spin_in_its_sphere_in_HSE06": {"s": 0.001, "p": 0.011}, "isotropic_a_MHz": {"HSE06": -9.84, "DD-PBE0": -9.97, "r²SCAN": -11.5, "PBEsol": -8.76}, "core's_part_of_a_in_HSE06_MHz": 1.75, "axial_b_MHz": {"HSE06": -2.35, "DD-PBE0": -2.38, "r²SCAN": -2.65, "PBEsol": -2.22}, "principal_values_in_HSE06_MHz": [-14.5, -7.57, -7.41], "axis_of_b_in_HSE06": "0.44 0.79 -0.42", "quadrupole_coupling_eQVzz/h_MHz": {"HSE06": 0.67, "DD-PBE0": 0.67, "r²SCAN": 0.71, "PBEsol": 0.65}, "η_in_HSE06": 0.8}, {"nucleus": "¹⁷O", "count": 1, "place_Å": "4.27 0.80 0.41", "from_the_nearest_atom_with_the_most_spin_Å": 3.54, "neighbours": "4 Y at 2.23 to 2.30 Å", "spin_on_each_atom": {"HSE06": 0.034, "DD-PBE0": 0.034, "r²SCAN": 0.034, "PBEsol": 0.033}, "spin_in_its_sphere_in_HSE06": {"s": 0.001, "p": 0.01}, "isotropic_a_MHz": {"HSE06": -9.37, "DD-PBE0": -9.55, "r²SCAN": -11.0, "PBEsol": -7.55}, "core's_part_of_a_in_HSE06_MHz": 1.65, "axial_b_MHz": {"HSE06": -2.39, "DD-PBE0": -2.44, "r²SCAN": -2.7, "PBEsol": -2.29}, "principal_values_in_HSE06_MHz": [-14.2, -7.06, -6.9], "axis_of_b_in_HSE06": "0.98 0.17 0.12", "quadrupole_coupling_eQVzz/h_MHz": {"HSE06": -0.71, "DD-PBE0": -0.72, "r²SCAN": -0.78, "PBEsol": -0.68}, "η_in_HSE06": 0.26}, {"nucleus": "⁸⁹Y", "count": 1, "place_Å": "3.11 -0.62 1.76", "from_the_nearest_atom_with_the_most_spin_Å": 3.09, "neighbours": "6 O at 2.26 to 2.39 Å", "spin_on_each_atom": {"HSE06": 0.075, "DD-PBE0": 0.074, "r²SCAN": 0.077, "PBEsol": 0.083}, "spin_in_its_sphere_in_HSE06": {"s": 0.002, "p": 0.009, "d": 0.054, "f": 0.004}, "isotropic_a_MHz": {"HSE06": -6.3, "DD-PBE0": -6.44, "r²SCAN": -5.2, "PBEsol": -7.08}, "axial_b_MHz": {"HSE06": -1.15, "DD-PBE0": -1.17, "r²SCAN": -1.12, "PBEsol": -1.14}, "principal_values_in_HSE06_MHz": [-8.6, -5.51, -4.8], "axis_of_b_in_HSE06": "-0.45 0.78 -0.44"}], "agreement_between_methods": {"about": "Each is against HSE06. The overlap is 1 − Σ|s − s′|/Σ(|s| + |s′|) over all atoms, and is 1 where their spins are the same. The counts and the mean are over the shells above that have a principal value of 5 MHz or more in HSE06, and the mean is of the changes' sizes, in the principal value whose axis lies nearest to that of HSE06's largest. DD-PBE0 has nearly HSE06's share of exact exchange in this host, so their agreement is little test.", "DD-PBE0": {"overlap_of_the_atoms'_spins": 1.0, "shells_with_the_same_sign_of_a": "8 of 8", "same_strongest_shell": true, "mean_change_in_the_largest_principal_value_percent": 2}, "r²SCAN": {"overlap_of_the_atoms'_spins": 0.99, "shells_with_the_same_sign_of_a": "8 of 8", "same_strongest_shell": true, "mean_change_in_the_largest_principal_value_percent": 18}, "PBEsol": {"overlap_of_the_atoms'_spins": 0.95, "shells_with_the_same_sign_of_a": "8 of 8", "same_strongest_shell": true, "mean_change_in_the_largest_principal_value_percent": 18}}, "host_crystal": {"space_group": "Ia-3", "primitive_cell_Å": ["5.3045 5.3045 5.3045", "5.3045 -5.3045 -5.3045", "-5.3045 5.3045 -5.3045"], "supercell_matrix": [[-1, 1, 0], [0, -1, 1], [1, 2, 1]], "nearest_image_Å": 15}, "run_times": ["a rough start in PBEsol or PBEsol+U, an HSE06 relaxation, and the couplings in HSE06 and then in the three other methods, in VASP (160 atoms): 6,064 s on 32 vCPUs (AMD EPYC)."]}